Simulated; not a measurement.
{"formula": "YBi2", "space_group": "Pnma", "property": "plasma frequency and Fermi velocity", "method": {"name": "r²SCAN+rVV10", "program": "The DFT code and BoltzTraP2 26.3.1", "known_error": "In our tests on 28 metals, its plasma frequencies missed the measured ones by 13% in the median and were mostly too high, most of all in the magnets Fe and FeSn, at 1.7 and 2.6 times the measured."}, "notes": ["BoltzTraP2 interpolated the bands from 715 irreducible k-points. The sums over the Fermi surface are at 300 K, without spin–orbit coupling. The plasma frequency is Drude's, unscreened. All electrons are taken to have one mean free path λ, which isn't calculated. Correlations that make electrons heavier are left out."], "structure": {"cell": {"a": 7.748, "b": 4.279, "c": 10.809}, "sites": [["Y", "4c", 0.219, 0.25, 0.1499], ["Bi", "4c", 0.0909, 0.25, 0.8262], ["Bi", "4c", 0.1332, 0.25, 0.4463]], "relaxed_in": "r²SCAN+rVV10", "starting_structure": "a calculated one from the Alexandria database"}, "values": {"plasma_frequency_eV": 3.08, "rms_fermi_velocity_1e5_m_per_s": 4.47, "resistivity_times_mean_free_path_1e-16_ohm_m2": 24.5, "lowest_plasma_frequency_eV": 2.31, "highest_plasma_frequency_eV": 3.6, "resistivity_times_mean_free_path_along_best_axis_1e-16_ohm_m2": 19.9, "resistivity_times_mean_free_path_along_worst_axis_1e-16_ohm_m2": 44.9}, "ground_state": {"method": "r²SCAN+rVV10", "program": "dft", "energy_above_hull_meV_per_atom": 80, "magnetic_order": "none"}, "notes_on_the_results": {"notes": ["The plasma frequency is 3.60 eV along b, 3.19 along a and 2.31 along c, with a root mean square of 3.08. On their own k-mesh, these sums have 0.54 states per eV and atom at the Fermi level.", "The resistivity times λ is 19.9 × 10⁻¹⁶ Ω m² along b, 20.1 along a and 44.9 along c, with a harmonic mean of 24.5."]}, "run_times": {"this_property": ["r²SCAN+rVV10 single point with band energies, 7 runs (12 atoms, 120 k-points): from 11 s (bands at 54 k-points) to 40 s (bands at 715 k-points) on 16 vCPUs (AMD EPYC), summing to 3.0 min.", "BoltzTraP2, band interpolation and Boltzmann transport, 4 runs (12 atoms, 6 bands): from 3 s (54 irreducible k-points) to 6 s (715 irreducible k-points) on 4 vCPUs (AMD EPYC), summing to 16 s.", "Together these used 49 vCPU-minutes."]}}